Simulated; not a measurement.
{"material": "amorphous As₃₂Ge₁₈S₅₀", "family": "infrared chalcogenide glasses", "design": {"base": "S", "second": "Ge", "second_percent": 18, "third": "As", "third_percent": 32, "fourth": null, "fourth_percent": 0}, "nominal_atomic_percent": {"As": 32.0, "Ge": 18.0, "S": 50.0}, "method": "One cell of this glass, which learned potentials quenched from the melt and DFT then relaxed. One cell's values scatter about the glass's. The melts were cooled under a load, which was chosen to bring six trial glasses near their measured densities. So fast a quench leaves more disorder than a real glass has, and the composition may really crystallise or unmix. The cells were relaxed in r²SCAN+rVV10 at one k-point, without spin, first by VASP and then more tightly by our DFT code, which moved this cell's atoms by up to 1.11 Å. The density, the neighbours, the spectrum and HSE06's levels are our DFT code's, of the cells as it left them. The moduli, the formation energy and any dielectric constant are VASP's, of the cells as VASP had left them. A cell counts as relaxed if no force is over 0.15 eV/Å. A learned potential proposes how the ions follow a strain or a field, and directions in which it slides are pinned. That can leave one cell's modulus a fifth too high. The moduli are Voigt's averages, an upper bound. Neighbours are counted within 0.4 Å of the sum of their covalent radii but not across four-membered rings, and their means are over the atoms. The mean bond length averages each kind of bond's median. The formation energy is from the elements' crystals and molecules, whose runs had their own cutoff and k-meshes, with no correction. The electrons' responses are plain r²SCAN's. The spectrum is our DFT code's, of independent electrons on a 2×2×2 mesh, with the empty bands raised by HSE06's shift. Tauc's line is fitted where α is 100,000 to 400,000 per cm. The index is at 1550 nm, from that spectrum alone. The index leaves out the defects' absorption, below the Tauc gap or under 0.25 eV in r²SCAN. From that cut up to the foot of the range of Tauc's fit, or to 0.2 eV above the cut if that is higher, ε₂ is capped by a curve of Tauc's form, (1 − cut/E)², which is scaled to meet the spectrum there, so that ε₂ falls to zero with no step. That shape is a choice. The cut, and the share of ε₂ that the cap keeps, are the whole glass's. A nearly gapless cell's index can be a fifth from the others'. In plain r²SCAN this cell's gap is 1.16 eV at Γ, but 1.10 eV on the spectrum's mesh, so a gap at Γ overstates its band gap.", "check_against_measurements": {"summary": "Against measurements on chalcogenide films and glasses, this method's mean error, and its root-mean-square error in a change, were: density 3% low and 4% (32 cases, and 1 with no value); Young's modulus 14% low and 20% (32 cases); index 7% high and 11% (18 cases); dielectric constant κ 4% high and 24% (8 cases, and 2 with no value); Tauc gap 22% low and 29% (27 cases). Over amorphous materials of all sorts, they were 1% high and 2% for 50 bond lengths, and 1% high and 13% for 53 coordination numbers. Between like materials the Tauc gap did no better than predicting no change. There were too few cases to judge dielectric constant κ. No formation energy or thermal conductivity was compared. The check didn't have the cap on the spectrum, or our DFT code's relaxation, spectra and levels, so the errors with those are untested.", "properties": {"density": {"bar": "met", "least_change_taken_as_resolved": "10%"}, "Young's modulus": {"bar": "missed, with an error in a change of 20%, against a bar of 13% and 44% for predicting no change", "least_change_taken_as_resolved": "22%"}, "refractive index": {"bar": "missed, with an error in a change of 11%, against a bar of 3.5% and 22% for predicting no change", "least_change_taken_as_resolved": "13%"}, "mean bond length": {"bar": "missed, with an error in a change of 2.7% among films, against a bar of 2% and 22% for predicting no change", "least_change_taken_as_resolved": "4%"}, "mean coordination number": {"bar": "missed, with an error in a change of 13% (15% among films), against a bar of 10% and 69% for predicting no change", "least_change_taken_as_resolved": "17%"}}, "failed": {"Tauc gap, between like materials": "an error in a change of 29%, against a bar of 9% and 24% for predicting no change"}}, "atoms_in_the_cell": {"As": 32, "Ge": 18, "S": 50}, "density_g_per_cm3": 3.298, "youngs_modulus_gpa": null, "mean_coordination": 2.66, "mean_bond_length_angstrom": 2.308, "formation_energy_ev_per_atom": -0.137, "refractive_index": 2.467, "tauc_gap_ev": 2.002, "bulk_modulus_gpa": null, "shear_modulus_gpa": null, "hse06_gap_between_levels_at_gamma_ev": 1.651, "failures": ["It gave no response to a field. As VASP had left it, its gap in r²SCAN is under 0.25 eV, which is too narrow for a finite field."], "structure_from_the_learned_potential": {"cubic_cell_side_angstrom": 13.748, "positions_angstrom": {"As": [[12.962, 0.379, 4.765], [10.8, 6.973, 10.337], [12.393, 1.451, 6.905], [0.787, 2.779, 6.77], [3.52, 13.541, 11.596], [3.222, 13.384, 1.893], [7.781, 12.19, 8.083], [11.596, 11.006, 6.119], [9.329, 0.171, 7.172], [0.182, 8.945, 3.554], [1.702, 12.749, 10.074], [8.585, 2.375, 0.574], [2.271, 12.532, 13.498], [4.67, 1.521, 1.074], [9.835, 13.1, 12.928], [5.1, 11.839, 1.384], [5.056, 11.587, 11.622], [3.194, 12.784, 8.023], [6.172, 0.128, 7.147], [8.362, 13.748, 1.084], [6.164, 13.597, 13.723], [13.401, 12.747, 12.96], [0.037, 3.383, 9.787], [3.788, 10.557, 13.477], [4.4, 9.989, 3.689], [12.077, 8.745, 5.18], [0.034, 12.198, 6.174], [8.878, 0.07, 4.702], [2.357, 1.297, 5.518], [10.42, 8.896, 8.806], [11.046, 12.612, 4.317], [12.0, 11.572, 2.114]], "Ge": [[12.28, 4.139, 4.62], [8.357, 2.195, 11.872], [9.104, 5.524, 6.111], [7.598, 7.393, 7.852], [11.489, 3.217, 12.253], [7.446, 11.78, 4.67], [3.793, 10.221, 10.138], [2.632, 5.892, 3.06], [7.495, 8.822, 2.567], [1.828, 7.78, 6.182], [6.959, 6.469, 13.584], [9.314, 5.73, 2.772], [1.017, 7.082, 0.964], [10.98, 10.114, 12.038], [4.206, 3.031, 3.989], [5.89, 4.776, 11.389], [0.067, 5.971, 11.64], [4.298, 6.964, 8.958]], "S": [[2.884, 7.827, 1.981], [8.206, 8.876, 9.403], [1.552, 4.454, 11.064], [11.377, 4.935, 2.733], [8.022, 5.191, 8.041], [2.205, 6.916, 8.23], [5.482, 7.722, 7.256], [12.907, 8.018, 1.784], [7.948, 10.616, 6.495], [8.766, 5.443, 0.625], [4.111, 2.663, 6.17], [4.455, 8.19, 10.787], [1.614, 2.133, 8.787], [12.805, 13.497, 1.287], [9.15, 10.963, 12.961], [5.697, 1.639, 3.1], [8.849, 7.733, 6.054], [11.205, 10.684, 9.902], [12.999, 13.327, 8.006], [13.569, 8.561, 6.89], [4.693, 4.849, 9.516], [6.67, 8.587, 0.476], [1.603, 10.533, 10.417], [4.77, 0.408, 8.914], [1.283, 4.933, 1.553], [8.713, 0.119, 11.119], [4.679, 5.107, 3.361], [11.194, 4.889, 6.452], [12.912, 10.565, 13.171], [5.97, 8.382, 4.123], [4.292, 10.813, 8.072], [12.311, 5.142, 13.062], [2.888, 9.604, 5.426], [10.712, 7.961, 12.365], [7.721, 1.694, 7.652], [1.227, 7.603, 12.592], [5.077, 5.255, 13.441], [12.999, 1.856, 11.325], [9.799, 3.584, 10.868], [8.081, 4.667, 4.299], [2.107, 2.422, 3.525], [6.291, 2.589, 11.167], [8.191, 10.93, 2.723], [10.841, 2.269, 0.418], [9.505, 7.945, 2.911], [12.99, 6.882, 9.798], [0.249, 11.161, 3.052], [1.382, 5.966, 4.914], [7.524, 6.276, 11.432], [5.183, 11.893, 4.736]]}}, "structure_relaxed_by_dft": {"cubic_cell_side_angstrom": 13.877, "positions_angstrom": {"As": [[13.11, 0.146, 4.816], [11.006, 7.005, 10.632], [12.773, 1.189, 7.066], [0.938, 2.594, 6.658], [3.752, 13.635, 12.014], [3.615, 13.238, 1.996], [8.029, 12.227, 8.151], [11.787, 11.049, 6.242], [9.654, 0.02, 7.287], [0.273, 9.005, 3.635], [1.926, 13.128, 10.401], [8.085, 2.485, 0.349], [2.31, 12.69, 13.821], [4.648, 1.499, 1.278], [9.677, 13.254, 13.072], [5.302, 11.552, 1.356], [5.136, 11.605, 11.914], [3.385, 13.212, 8.308], [6.449, 0.141, 7.414], [8.461, 0.232, 1.192], [6.463, 0.727, 13.689], [12.154, 13.853, 13.259], [0.43, 3.69, 9.641], [3.654, 10.582, 13.661], [4.591, 10.574, 3.513], [12.142, 8.837, 5.175], [0.161, 12.075, 6.139], [9.222, 0.009, 4.84], [2.534, 1.073, 5.514], [10.494, 8.854, 9.014], [11.203, 12.509, 4.332], [12.22, 11.094, 1.57]], "Ge": [[12.027, 4.17, 3.982], [8.592, 2.34, 11.842], [9.234, 5.632, 6.213], [7.663, 7.506, 7.906], [11.965, 3.217, 12.116], [7.774, 11.902, 4.66], [3.856, 10.461, 10.194], [2.424, 5.983, 3.36], [7.538, 8.957, 2.512], [1.547, 7.688, 6.411], [6.678, 6.615, 13.784], [8.665, 5.581, 2.886], [1.071, 7.092, 1.073], [11.144, 10.164, 12.236], [4.241, 3.141, 4.16], [6.111, 5.001, 11.328], [0.245, 6.078, 11.787], [4.274, 7.106, 8.84]], "S": [[2.846, 7.869, 2.191], [8.267, 8.869, 9.573], [1.804, 4.631, 11.167], [10.511, 4.476, 2.319], [8.354, 5.369, 8.238], [2.229, 6.49, 8.189], [5.568, 7.905, 7.209], [13.041, 7.908, 1.943], [8.028, 10.698, 6.537], [6.852, 5.268, 1.651], [4.25, 2.408, 6.257], [4.329, 8.326, 10.693], [1.923, 2.337, 8.692], [12.102, 13.39, 1.56], [9.27, 11.08, 13.134], [5.886, 2.06, 3.087], [8.977, 7.847, 6.119], [11.32, 10.648, 10.083], [13.597, 13.221, 8.085], [13.345, 8.376, 7.062], [5.088, 5.095, 9.362], [6.806, 8.804, 0.354], [1.684, 10.921, 10.563], [5.157, 0.359, 9.279], [1.366, 4.939, 1.662], [8.876, 0.169, 11.157], [4.416, 5.349, 4.079], [11.302, 4.865, 6.035], [12.975, 10.976, 13.238], [5.901, 8.749, 3.962], [4.175, 11.114, 8.09], [12.581, 5.134, 13.101], [2.831, 9.15, 5.645], [10.819, 8.025, 12.638], [8.136, 1.568, 7.982], [1.269, 7.717, 12.847], [4.785, 5.669, 13.017], [13.436, 2.026, 10.969], [10.152, 3.595, 10.857], [7.843, 4.693, 4.759], [2.276, 2.3, 3.539], [6.63, 2.861, 10.884], [8.564, 10.938, 2.773], [11.54, 2.061, 0.08], [9.357, 7.682, 2.763], [13.201, 7.079, 10.037], [0.295, 11.124, 2.688], [0.826, 6.109, 4.896], [7.908, 6.168, 11.969], [5.596, 12.372, 4.557]]}}, "structure_as_vasp_had_left_it": {"cubic_cell_side_angstrom": 13.799, "positions_angstrom": {"As": [[13.224, 0.189, 4.834], [10.912, 6.98, 10.472], [12.731, 1.342, 6.984], [1.076, 2.646, 6.633], [3.769, 13.561, 11.852], [3.476, 13.27, 1.952], [8.044, 12.272, 8.057], [11.785, 10.983, 6.29], [9.623, 0.174, 7.163], [0.263, 8.89, 3.721], [1.93, 13.096, 10.221], [9.134, 2.582, 0.389], [2.247, 12.665, 13.644], [4.788, 1.421, 0.975], [9.959, 13.185, 12.939], [5.142, 11.526, 1.407], [5.033, 11.454, 11.818], [3.422, 13.122, 8.151], [6.424, 0.225, 7.276], [8.544, 0.254, 1.063], [6.433, 13.703, 13.723], [12.824, 12.996, 13.125], [0.459, 3.685, 9.588], [3.539, 10.512, 13.609], [4.447, 10.542, 3.65], [11.992, 8.781, 5.163], [0.234, 12.097, 6.29], [9.171, 0.1, 4.671], [2.644, 1.135, 5.414], [10.372, 8.873, 8.9], [11.239, 12.549, 4.455], [12.026, 11.378, 2.31]], "Ge": [[12.062, 4.095, 4.244], [8.57, 2.287, 11.811], [9.12, 5.555, 6.234], [7.534, 7.467, 7.886], [11.744, 3.277, 11.92], [7.701, 11.903, 4.57], [3.747, 10.341, 10.083], [2.377, 5.944, 3.246], [7.407, 8.922, 2.538], [1.388, 7.535, 6.44], [6.621, 6.543, 13.737], [8.736, 5.536, 2.869], [0.944, 7.162, 1.048], [10.988, 10.122, 12.136], [4.315, 3.132, 3.916], [5.979, 4.888, 11.382], [0.194, 6.07, 11.715], [4.176, 6.91, 8.835]], "S": [[2.746, 7.903, 2.175], [8.15, 8.877, 9.507], [1.771, 4.594, 11.187], [10.739, 4.623, 2.476], [8.158, 5.319, 8.227], [2.189, 6.21, 8.067], [5.426, 7.785, 7.208], [12.874, 8.011, 1.918], [8.087, 10.73, 6.444], [7.072, 5.011, 1.485], [4.35, 2.525, 6.072], [4.114, 8.189, 10.645], [1.995, 2.327, 8.68], [12.381, 13.448, 1.531], [9.184, 11.067, 13.036], [5.928, 1.979, 2.869], [8.841, 7.771, 6.088], [11.207, 10.643, 9.981], [13.341, 13.3, 8.141], [13.038, 8.079, 7.053], [4.964, 4.886, 9.404], [6.588, 8.722, 0.43], [1.58, 10.896, 10.349], [5.136, 0.429, 9.139], [1.245, 4.981, 1.556], [9.04, 0.21, 11.034], [4.449, 5.344, 3.731], [11.187, 4.762, 6.25], [12.882, 10.768, 13.221], [5.811, 8.777, 4.063], [4.254, 11.033, 8.012], [12.43, 5.129, 12.991], [2.534, 9.145, 5.727], [10.778, 7.96, 12.493], [8.079, 1.709, 7.793], [1.155, 7.772, 12.74], [4.684, 5.616, 13.071], [13.247, 2.044, 10.845], [9.943, 3.668, 10.671], [7.835, 4.599, 4.69], [2.283, 2.338, 3.443], [6.397, 2.673, 11.405], [8.425, 10.933, 2.674], [11.314, 2.056, 13.728], [9.265, 7.689, 2.76], [13.121, 7.008, 9.906], [0.308, 11.126, 3.111], [0.789, 5.984, 4.824], [7.735, 6.197, 11.825], [5.519, 12.381, 4.562]]}}, "notes_on_the_results": {"why_null": "Values of youngs_modulus_gpa, bulk_modulus_gpa and shear_modulus_gpa that aren't known to be sound are left out."}, "run_times": ["melt and quench on a learned NEP in LAMMPS, and an anneal on PET-MAD-S 1.6, 6 runs (100 atoms): 1,018 to 1,193 s each on 4 vCPUs (AMD EPYC).", "r²SCAN+rVV10 relaxation in our DFT code, 6 runs (100 atoms): 37 to 267 s each on 8 vCPUs (AMD EPYC, Intel Xeon).", "r²SCAN optical spectrum and HSE06 levels in our DFT code, 6 runs (100 atoms): 77 to 164 s each on 16 vCPUs (AMD EPYC, Intel Xeon)."]}